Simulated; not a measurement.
{"formula": "K2CdSn", "space_group": "Cmcm", "property": "relaxed structure and formation energy", "method": {"name": "r²SCAN", "program": "dft", "known_error": "On alloys and other crystals with few anions or none in our tests, it missed measured formation enthalpies by 0.05 eV per atom and volumes by 1.5% on average. Its competing phases and elements may have used one too. Put on one zero, their energies agreed within 0.13 meV per atom in nine of ten, but about one magnetic run in fifty ended in another state."}, "notes": ["A learned potential took the relaxation's first steps, and DFT finished it. No distortion of lower symmetry was looked for, except any that an order of spins or orbitals brings, so the crystal may be unstable against one.", "The values with spin–orbit coupling rest on a further run, with no atom moved. All the others leave it out.", "The hull is built from a list of measured and predicted phases of these elements, in the same method. Most of those were relaxed by a learned potential and then loosely by DFT, which in a few left the potential's cell as it was.", "The crystal's relaxation began in space group Ama2 with 8 atoms in the primitive cell, and ended within 0.03 Å of the higher symmetry of space group Cmcm.", "The formation energy is relative to bcc K, hcp Cd and grey Sn."], "caution": "Some of these results are doubtful; see the notes after them.", "structure": {"cell": {"a": 10.928, "b": 8.58, "c": 6.457}, "sites": [["K", "8g", 0.172, 0.3567, 0.25], ["Cd", "4a", 0, 0, 0], ["Sn", "4c", 0, 0.7364, 0.25]], "relaxed_in": "r²SCAN", "before_relaxation": {"source": "a calculated one from the Materials Project", "space_group": "Ama2", "cell": {"a": 6.571, "b": 8.651, "c": 11.022}, "sites": [["K", "4b", 0.25, 0.1388, 0], ["K", "4b", 0.25, 0.15, 0.3475], ["Cd", "4a", 0, 0, 0.6706], ["Sn", "4b", 0.25, 0.266, 0.6762]]}}, "values": {"formation_energy_eV_per_atom": -0.293, "energy_above_hull_meV_per_atom": 0, "cohesive_energy_eV_per_atom": 1.8, "band_gap_eV": 0.17, "gap_is_direct": false, "least_direct_gap_eV": 0.48, "density_g_per_cm3": 3.39, "volume_Å3_per_atom": 37.84, "magnetic_order": "none", "formation_energy_with_spin_orbit_eV_per_atom": -0.295, "band_gap_with_spin_orbit_eV": 0.18, "least_direct_gap_with_spin_orbit_eV": 0.48, "dimensions_of_bonding": 3, "is_polar": false, "nearest_neighbours_Å": {"Cd–Sn": 2.78, "K–Sn": 3.73}, "neighbours": {"K": "4 Sn (1 at 3.73, 1 at 3.76 and 2 at 3.82 Å), 7 K (5 at 3.76 to 4.08 and 2 at 4.62 Å) and 4 Cd (2 at 3.94 and 2 at 4.12 Å)", "Cd": "2 Sn at 2.78 Å (180° apart), 2 Cd at 3.23 Å and 8 K (4 at 3.94 and 4 at 4.12 Å)", "Sn": "2 Cd at 2.78 Å (71° apart) and 8 K (2 at 3.73, 2 at 3.76 and 4 at 3.82 Å)"}, "lowest_mixture_of_other_formulas": [{"formula": "K6CdSn2", "space_group": "R-3m", "share_of_atoms": 0.479, "formation_energy_eV_per_atom": -0.221, "structure_is_from": "Alexandria"}, {"formula": "KSn", "space_group": "I4_1/acd", "share_of_atoms": 0.287, "formation_energy_eV_per_atom": -0.374, "structure_is_from": "the Materials Project"}, {"formula": "K3Cd16", "space_group": "P4/nnc", "share_of_atoms": 0.234, "formation_energy_eV_per_atom": -0.122, "structure_is_from": "the Materials Project"}], "energy_above_that_mixture_meV_per_atom": -51}, "notes_on_the_results": {"notes": ["With a gap as narrow as this crystal's, r²SCAN can put the wrong valley lowest, as it does in Ge.", "Learned potentials relaxed some other structures of this formula and put them higher, and DFT didn't calculate them, so one may still be lower. The nearest is in space group P6_3/mmc, and is estimated to lie about 45 meV per atom higher.", "The relaxed crystal is itself among the listed phases, one from the Materials Project, and the Materials Project or the COD lists a sample in that entry's space group, which needn't be the relaxed crystal's.", "No moments survive from a start with parallel spins.", "The band gap is indirect, from the zone-boundary point k = (1, 0, 0) to Γ. The least direct gap lies at a point near k = (1, 0.15, 0). Here k is in the reciprocal axes of the conventional cell.", "In r²SCAN, a gap as narrow as this crystal's is often half the real one, or less."]}, "run_times": {"relaxation_and_ground_state": ["r²SCAN single point, 5 runs (8 atoms): from 8 s (36 k-points, light settings) to 18 s (192 k-points) on 4 vCPUs (AMD EPYC), summing to 61 s.", "r²SCAN relaxation (8 atoms, 72 k-points, 6 steps): 26 s on 4 vCPUs (AMD EPYC).", "r²SCAN relaxation (8 atoms, 144 k-points, 5 steps): 10 s on 16 vCPUs (AMD EPYC).", "r²SCAN single point with band energies (8 atoms, 105 k-points, bands at 96 k-points): 10 s on 16 vCPUs (AMD EPYC).", "r²SCAN single point with band energies, 2 runs (8 atoms, 105 k-points): 11 s (bands at 14 k-points) and 12 s (bands at 7 k-points) on 4 vCPUs (AMD EPYC).", "r²SCAN+SOC single point with band energies (8 atoms, 36 k-points, bands at 13 k-points): 16 s on 16 vCPUs (AMD EPYC).", "Together these used 17 vCPU-minutes."]}}